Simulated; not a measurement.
{"formula": "CaV4O9", "space_group": "P4/n", "property": "altermagnetism and spin splitting", "method": {"name": "r²SCAN+U (U = 1 eV on V)", "program": "dft", "known_error": "Its classing of a given order agreed with a second analysis for all 137 antiferromagnets in our tests, so it is as sure as the calculated order and structure."}, "notes": ["These values belong to the calculated collinear order, which may well not be the real one, and another order would have others.", "The remaining notes are on the crystal's structure and ground state.", "r²SCAN+U can choose the wrong magnetic order, or give one to a crystal that really has none.", "A U can give moments to a compound with one d electron that really has none, as it does the metal SrVO₃, and VO₂, whose ions really pair."], "caution": "The crystal's structure or ground state is in some doubt; see the notes after the results.", "values": {"is_altermagnet": false, "largest_spin_moment_within_a_sphere_μB": 0.7, "best_other_order_less_best_altermagnet_meV_per_magnetic_atom": -0.5}, "structure": {"origin_choice": 2, "cell": {"a": 8.303, "c": 5.007}, "sites": [["Ca", "2c", 0.25, 0.25, 0.3361], ["V", "8g", 0.0367, 0.6589, 0.1306], ["O", "2a", 0.25, 0.75, 0], ["O", "8g", 0.0002, 0.3227, 0.5552], ["O", "8g", 0.0434, 0.1431, 0.0334]], "relaxed_in": "r²SCAN+U (U = 1 eV on V)", "starting_structure": "a measured one from the Crystallography Open Database"}, "ground_state": {"method": "r²SCAN+U", "program": "dft", "energy_above_hull_meV_per_atom": 6, "magnetic_order": "antiferromagnetic", "kind_of_order_is_decided_in_this_method": false}, "notes_on_the_results": {"notes": ["In the calculated order, spins are opposed in 2/3 of the V–V pairs at 3.02 Å and in all at 3.53 Å. The real crystal's pattern can be another.", "It isn't an altermagnet, since a translation takes one spin's atoms to the other's, which makes the two spins' bands the same at every k-point. Of the orders that were searched, the best altermagnet lies 0.5 meV per V higher. That compares the best order of each sort on the structure and k-points of the search's rougher runs, and so leaves out what each gains by relaxing.", "The remaining notes are on the crystal's structure and ground state.", "Learned potentials relaxed some other structures of this formula and put them higher, and DFT didn't calculate them, so one may still be lower.", "The magnetic order is undecided, since the lowest states are too close to rank with confidence."]}}